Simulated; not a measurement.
{"formula": "ScB12", "space_group": "Fm-3m", "property": "dilute substitutional solute", "of": {"solute": "Mg", "on_the_site_of": "Sc"}, "method": {"name": "r²SCAN supercell, relaxed in a fixed cell and corrected for its strain", "program": "dft", "known_error": "In pure non-magnetic metals, plain r²SCAN missed 22 measured heats of solution by 0.13 eV on average and up to 0.5, 32 changes of volume by 0.6 Å³ and up to 3.8, with transition metals' the worst, and 18 bindings with a vacancy by 0.07 eV and up to 0.2, and all three heats at saturation were 0.3 to 0.7 eV too high; no compound was checked."}, "notes": ["One atom of Mg took the place of one of Sc in a supercell of 104 atoms that repeats every 10.5 Å, and the atoms were relaxed in the fixed cell.", "Only the kinds of vacancy beside the solute were calculated, and the host's commonest may be another."], "structure": {"cell": {"a": 7.4}, "sites": [["Sc", "4a", 0, 0, 0], ["B", "48i", 0.5, 0.1693, 0.1693]], "relaxed_in": "r²SCAN", "starting_structure": "a measured one from the Crystallography Open Database"}, "values": {"replaces": "Sc", "heat_of_solution_from_its_element_eV": -0.02, "chemical_potential_of_the_replaced_atom_for_that_heat_from_its_element_eV": -2.95, "heat_of_solution_at_saturation_eV": 1.32, "change_of_volume_Å3_per_solute_atom": 0.8, "strongest_binding_with_a_neighbouring_vacancy_eV": 0.19, "that_vacancy_is_of": "B"}, "ground_state": {"method": "r²SCAN", "program": "dft", "energy_above_hull_meV_per_atom": 0, "magnetic_order": "none"}, "notes_on_the_results": {"notes": ["Its heat of solution on Sc is −0.02 eV, counted from hcp Mg (space group P6_3/mmc). That is for the growth of the host that favours the solute most, with a chemical potential, counted from the element at 0 K, of −2.95 eV for Sc, in equilibrium with elemental B. At saturation the heat on Sc is 1.32 eV, with chemical potentials, counted from the elements at 0 K, of −1.19 eV for Mg and −2.79 eV for Sc, in equilibrium with solid Mg₂B₂₅ (structure by analogy) and solid MgB₇ from the Materials Project. That heat depends on how stable solid Mg₂B₂₅ really is, for which only a predicted structure was used. The higher the heat at saturation, the less dissolves there. The other elements' sites weren't calculated, and may be cheaper.", "Relaxing moves the nearest atoms: 24 B by under 0.01 Å. The Mg stays on the site, and as nearest neighbours has 24 B at 2.75 Å. By the cell's stress and the host's bulk modulus, each atom of Mg would swell the crystal by 0.8 Å³, or 10% of a mean atom's volume. This state has no moments, and no run started with one on the solute.", "Its binding energy with a vacancy of B at 2.75 Å is 0.19 eV, so they attract. There the Mg, which is on Sc, moves 0.07 Å away from the empty site. That is counted from the solute and the vacancy in cells of their own, with every cell corrected for its strain. The binding of 0.19 eV is counted from cells with net moments of 0.7 μB for the pair, 0.4 for the lone vacancy and 0.0 for the lone Mg, which the real crystal may lack. In the cell that gives the binding of 0.19 eV, one Sc lies 5.1 Å away, about as far as the supercell reaches, yet its bond to one B, which is 4.9 Å from the defect, goes from 2.91 to 3.10 Å. So the distortion may be that of the defect and its copies together, and a lone one's may differ.", "No site between the atoms was calculated. Each cell was relaxed again after the Mg, or a lone vacancy's neighbour, had been pushed 0.3 Å off its place, so that no symmetry could hold it. That lowered the cell's energy by 0.11 eV for the lone vacancy of B, and the results above are for that form. A lower form may still have been missed. Zero-point motion and the entropy of vibrations are left out."]}, "run_times": {"this_property": ["Choice of a supercell: 2 s on 16 vCPUs (AMD EPYC).", "r²SCAN single point, 3 runs (13 atoms, 12×12×12 k-mesh): 8 to 10 s each on 4 vCPUs (AMD EPYC), summing to 27 s.", "r²SCAN single point, 11 runs: from 17 s (104 atoms, 3×3×3 k-mesh, spin-polarised) to 7.9 min (103 atoms, 6×6×6 k-mesh, spin-polarised) on 16 vCPUs (AMD EPYC), summing to 23 min.", "r²SCAN relaxation in a fixed cell, 12 runs (3×3×3 k-mesh): from 10 s (104 atoms, 4 steps) to 2.1 min (103 atoms, spin-polarised, 7 steps) on 16 vCPUs (AMD EPYC), summing to 12 min.", "Together these used 9.5 vCPU-hours.", "Its runs, timed or not, include those on the perfect crystal, but not any shared ones behind its elements' energies and its competing phases."]}}